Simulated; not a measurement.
{"formula": "ThP2", "space_group": "Pnma", "property": "Bader charges", "method": {"name": "r²SCAN, with Bader's analysis of the density", "program": "our DFT code", "known_error": "In our tests on over 100 crystals, our DFT code's and VASP's mean charges of an element differed by 0.01 e in the median, and by about 0.3 e at most, in perchlorates, where our DFT code's match a calculation with all the electrons."}, "notes": ["Sites are numbered by element in the order of the structure's list, and are given only where an element's atoms differ by 0.05 e or more.", "A Bader charge is not an oxidation state: in a salt it's usually smaller, and in an alloy it also counts how the atoms share the space.", "Our own script averages the atoms' charges, and gives any maximum of the density on a bond between two like atoms of a non-metal or metalloid to those atoms.", "Electrons between the atoms, as in an electride, count as an atom's unless the density has a maximum there.", "The values leave out spin–orbit coupling.", "The remaining notes are on the crystal's structure and ground state.", "A real form can lie above another if it is made at high pressure or temperature. DFT can also misrank two forms, as r²SCAN puts rutile above anatase, and hcp Co above bcc."], "caution": "The crystal's structure or ground state is in some doubt; see the notes after the results.", "structure": {"cell": {"a": 7.246, "b": 3.868, "c": 9.422}, "sites": [["Th", "4c", 0.2007, 0.25, 0.1533], ["P", "4c", 0.0825, 0.25, 0.4612], ["P", "4c", 0.1035, 0.25, 0.8396]], "relaxed_in": "r²SCAN", "starting_structure": "a calculated one from the Materials Project"}, "values": {"mean_charges_e": {"Th": 2.03, "P": -1.02}, "charges_of_unlike_sites_e": {"P1": -0.64, "P2": -1.39}, "mean_basin_volumes_Å3": {"Th": 20.6, "P": 22.7}}, "ground_state": {"method": "r²SCAN", "program": "our DFT code", "energy_above_hull_meV_per_atom": 29, "magnetic_order": "none"}, "notes_on_the_results": {"notes": ["The remaining notes are on the crystal's structure and ground state.", "Another structure of this formula, one built by analogy with a form of UP₂, in space group I4mm, lies 16 meV per atom below the crystal."]}, "run_times": {"this_property": ["Our DFT code, r²SCAN single point with Bader charges (12 atoms, 360 k-points): 9 s on 16 vCPUs (AMD EPYC)."]}}